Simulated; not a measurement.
{"material": "P6₃/mmc Nb₄AlC₃(0001) on P6₃/mmc Zr₃Al₃C₅(0001)", "family": "joints between two conductors", "design": {"substrate": "Zr3Al3C5", "film": "Nb4AlC3", "fit": 1}, "method": "One abrupt interface between two stoichiometric slabs in vacuum, at 0 K, with the film strained to the substrate. Indices are on the axes of each space group's standard setting. Each crystal was relaxed beforehand in r²SCAN+rVV10 in VASP. The learned potential PET-MAD ranked its faces and endings, and with D3 chose the arrangement, and but for magnetic metals and some other magnets set the film's thinning and inner displacements and each slab's far face, which DFT holds as they are. r²SCAN+rVV10 in our DFT code (PAW, 480 eV, dipole correction) relaxed up to 6 Å on each side of the interface, and the same atoms of each slab alone, for up to three pairs of endings. The values are those of the pair with the highest work of separation less the cost of its two cuts, which is the potential's less what the bare slabs gain in DFT.", "check_against_measurements": {"summary": "The works were compared with published values for 30 pairs. The 6 pairs of solid elements, whose values rest on estimated surface energies, were 0.27 J/m² off (root mean square), but the 24 of a metal on a carbide, nitride or boride, mostly measured as liquid drops and then raised by 28% (the median by which the solid metals' calculated surface energies exceed their liquids' measured surface tensions), were 1.3 J/m² too high on average, and their differences hardly beat predicting none (1.15 against 1.26 J/m²). The work functions of 41 faces, nearly all of elements, were 0.31 eV off, and 0.11 eV too low on average. Works between other compounds, and the distance, are unchecked. About a fifth of the library was added after this comparison: most of its magnets, ordered alloys and semimetals, every crystal of over 24 atoms, and those with Pr, Nd or a noble gas.", "properties": {"work of separation": {"bar": "missed, with an error in a change of 1.18 J/m², against a bar of 0.45 and 1.44 for predicting no change", "least_change_taken_as_resolved": "1.45 J/m²"}, "contact potential": {"bar": "missed, with an error in a change of 0.41 eV, against a bar of 0.30 and 0.82 for predicting no change", "least_change_taken_as_resolved": "0.45 eV"}}}, "warnings": ["Nothing tests how far the two crystals would react in time, or whether this interface could be grown. Other faces, endings or oxygen contents can give very different values."], "caution": "Some of these results are doubtful; see the notes after them.", "substrate": {"formula": "Zr3Al3C5", "space_group": "P6_3/mmc", "lattice_lengths_A": [3.344, 3.344, 27.586], "face": "(0001)", "cells_in_the_ending": 1, "outer_planes_before_relaxing": "Al, C at 0.7 Å, Zr at 2.3 Å", "on_the_relaxed_bare_face": "each element's outermost atom lies at a depth of 0.0 Å for Al, 0.5 Å for C and 2.2 Å for Zr", "bare_work_function_eV": 2.8}, "film": {"formula": "Nb4AlC3", "space_group": "P6_3/mmc", "lattice_lengths_A": [3.135, 3.135, 24.262], "face": "(0001)", "cells_in_the_ending": 1, "outer_planes_before_relaxing": "Nb, C at 1.2 Å, Nb at 2.5 Å", "on_the_relaxed_bare_face": "each element's outermost atom lies at a depth of 0.0 Å for Nb, 1.1 Å for C and 9.6 Å for Al", "note": "The lattice lengths are the unstrained crystal's, and the bare levels the strained film's.", "bare_work_function_eV": 4.59}, "fit": "13 cells of Nb₄AlC₃(0001) on 12 of Zr₃Al₃C₅(0001), with [7-5-20] along [1-100], in 116.2 Å² and 236 atoms; the film is strained by +2.5% and +2.5% in the plane and −1.9% along its normal", "values": {"work_of_separation_J_per_m2": 3.16, "shortest_distance_across_A": 2.67, "contact_potential_eV": 1.8}, "standard_errors": {}, "definitions": {"work_of_separation_J_per_m2": "The energy to part the interface into two relaxed slabs, with the film still strained.", "shortest_distance_across_A": "The shortest distance between an atom of the substrate and one of the film.", "contact_potential_eV": "The film's work function less the substrate's, on the bare faces that join."}, "search": ["the learned potential PET-MAD, with D3's dispersion, relaxed 64 placings of 4 pairs of endings, and has a work of separation of 3.34 J/m² for this one", "Zr₃Al₃C₅ ends, before relaxing and in one cell of its face, in Al, C at 0.7 Å, Zr at 2.3 Å", "Nb₄AlC₃ ends, before relaxing and in one cell of its face, in Nb, C at 1.2 Å, Nb at 2.5 Å"], "other_endings": ["in the same DFT with Zr₃Al₃C₅ ending in AlC, Al at 2.0 Å, C at 2.7 Å and Nb₄AlC₃ ending in Al, Nb at 2.3 Å, which ranks 0.24 J/m² behind: contact potential −0.26 eV and work of separation 2.96 J/m², with a bare work function of 4.46 eV for Zr₃Al₃C₅, a bare work function of 4.20 eV for Nb₄AlC₃ and Al–C nearest across (its joined cell's furthest atom, of Al, moved 1.31 Å; less sure, for a rearranged joined cell)", "in the same DFT with Zr₃Al₃C₅ ending in AlC, Al at 2.0 Å, C at 2.7 Å, which ranks 0.29 J/m² behind: contact potential +0.13 eV and work of separation 2.89 J/m², with a bare work function of 4.46 eV for Zr₃Al₃C₅ and Nb–C nearest across (its joined cell's furthest atom, of Al, moved 0.33 Å)"], "bonding": "shortest distance across 2.67 Å (Nb–Al, the film's atom first); contacts within 1.17 times their covalent radii and 0.7 Å of both atoms' shortest: Nb–Al 21.5 per nm² at 2.67–3.31 Å", "structure": {"cell_A": [[0.0, 11.585, 0.0], [-10.033, -5.792, 0.0], [0.0, 0.0, 38.4]], "symbols": "Al C Al C Zr C Zr C Zr C Al Al C Al C Zr C Zr C Zr C Al Al C Al C Zr C Zr C Zr C Al Al C Al C Zr C Zr C Zr C Al Al C Al C Zr C Zr C Zr C Al Al C Al C Zr C Zr C Zr C Al Al C Al C Zr C Zr C Zr C Al Al C Al C Zr C Zr C Zr C Al Al C Al C Zr C Zr C Zr C Al Al C Al C Zr C Zr C Zr C Al Al C Al C Zr C Zr C Zr C Al Al C Al C Zr C Zr C Zr C Al Al Nb C Nb C Nb C Nb Al Nb C Nb C Nb C Nb Al Nb C Nb C Nb C Nb Al Nb C Nb C Nb C Nb Al Nb C Nb C Nb C Nb Al Nb C Nb C Nb C Nb Al Nb C Nb C Nb C Nb Al Nb C Nb C Nb C Nb Al Nb C Nb C Nb C Nb Al Nb C Nb C Nb C Nb Al Nb C Nb C Nb C Nb Al Nb C Nb C Nb C Nb Al Nb C Nb C Nb C Nb", "substrate_atoms": 132, "positions_from_the_learned_potential_A": [[-8.36, -2.9, 7.12], [-6.69, -1.93, 7.32], [-6.69, -1.93, 9.28], [-8.36, -2.9, 10.16], [-8.36, -0.97, 11.59], [-6.69, -1.93, 12.84], [-8.36, -2.9, 14.25], [-8.35, -0.96, 15.6], [-6.68, -1.96, 16.91], [-8.4, -2.93, 18.28], [-8.24, -1.07, 19.2], [-5.02, 8.69, 7.12], [-3.35, 9.65, 7.32], [-3.34, -1.93, 9.28], [-5.02, -2.9, 10.16], [-5.02, -0.97, 11.59], [-3.34, -1.93, 12.84], [-5.02, 8.69, 14.24], [-5.01, -0.96, 15.6], [-3.34, 9.65, 16.91], [-5.03, 8.66, 18.29], [-4.95, -1.09, 19.22], [-6.69, -0.0, 7.12], [-5.02, 0.96, 7.32], [-5.01, 0.97, 9.28], [-6.69, 0.0, 10.16], [-6.69, 1.93, 11.59], [-5.02, 0.97, 12.84], [-6.69, 0.0, 14.25], [-6.68, 1.94, 15.64], [-5.0, 0.93, 16.93], [-6.6, -0.04, 18.4], [-6.6, 1.86, 19.23], [-8.36, 2.89, 7.12], [-6.69, 3.86, 7.32], [-6.69, 3.86, 9.28], [-8.36, 2.9, 10.16], [-8.36, 4.83, 11.59], [-6.69, 3.86, 12.84], [-8.36, 2.89, 14.26], [-8.35, 4.81, 15.63], [-6.7, 3.86, 16.98], [-8.31, 2.84, 18.5], [-8.5, 4.77, 19.23], [-3.35, -0.0, 7.12], [-1.68, 0.96, 7.32], [-1.67, 0.97, 9.28], [-3.34, 0.0, 10.16], [-3.34, 1.93, 11.59], [-1.67, 0.97, 12.84], [-3.34, 0.0, 14.24], [-3.35, 1.95, 15.62], [-1.69, 0.96, 16.91], [-3.35, 0.02, 18.31], [-3.32, 2.0, 19.22], [-5.02, 2.89, 7.12], [-3.35, 3.86, 7.32], [-3.34, 3.86, 9.28], [-5.02, 2.9, 10.16], [-5.02, 4.83, 11.59], [-3.34, 3.86, 12.84], [-5.02, 2.9, 14.26], [-5.04, 4.83, 15.64], [-3.34, 3.89, 16.95], [-4.99, 2.96, 18.54], [-5.04, 4.92, 19.23], [-6.69, 5.79, 7.12], [-5.02, 6.76, 7.32], [-5.01, 6.76, 9.28], [-6.69, 5.79, 10.16], [-6.69, 7.72, 11.59], [-5.02, 6.76, 12.84], [-6.69, 5.79, 14.26], [-6.7, 7.71, 15.61], [-5.0, 6.78, 16.93], [-6.78, 5.75, 18.51], [-6.78, -3.92, 19.21], [-0.0, 11.58, 7.12], [-8.36, 6.76, 7.32], [-8.36, -4.83, 9.28], [-10.03, -5.79, 10.16], [-10.03, -3.86, 11.59], [-8.36, -4.83, 12.84], [-10.03, 5.79, 14.25], [-0.01, 1.92, 15.59], [-8.4, -4.83, 16.93], [-0.06, -0.02, 18.34], [-0.13, 1.94, 19.19], [-1.68, 2.89, 7.12], [-0.0, 3.86, 7.32], [-10.03, -1.93, 9.28], [-1.67, 2.9, 10.16], [-1.67, 4.83, 11.59], [-0.0, 3.86, 12.84], [-1.68, 2.9, 14.25], [-1.69, 4.84, 15.6], [-10.03, -1.92, 16.92], [-1.69, 2.97, 18.32], [-1.62, 4.99, 19.21], [-3.35, 5.79, 7.12], [-1.68, 6.76, 7.32], [-1.67, 6.76, 9.28], [-3.34, 5.79, 10.16], [-3.34, 7.72, 11.59], [-1.67, 6.76, 12.84], [-3.35, 5.79, 14.25], [-3.35, 7.72, 15.6], [-1.66, 6.78, 16.92], [-3.36, 5.86, 18.41], [-3.29, 7.8, 19.22], [-0.0, 5.79, 7.12], [-8.36, 0.96, 7.32], [-8.36, 0.97, 9.28], [-10.03, 0.0, 10.16], [-0.0, 7.72, 11.59], [-8.36, 0.97, 12.84], [-10.03, 0.0, 14.25], [-10.02, 1.93, 15.61], [-8.35, 0.95, 16.94], [-9.97, -0.0, 18.31], [-9.99, 1.92, 19.23], [-1.68, 8.69, 7.12], [-0.0, 9.65, 7.32], [-10.03, 3.86, 9.28], [-1.67, 8.69, 10.16], [-1.67, 10.62, 11.59], [-0.0, 9.65, 12.84], [-1.67, 8.69, 14.24], [-1.67, 10.62, 15.59], [-0.04, 9.65, 16.92], [-1.65, 8.7, 18.28], [-1.77, -0.96, 19.22], [-4.65, 8.18, 31.28], [-6.45, -2.95, 29.11], [-5.93, 6.85, 27.97], [-4.65, 8.19, 26.68], [-6.42, -2.98, 25.37], [-5.89, 6.82, 24.05], [-4.63, 8.15, 22.75], [-6.42, -2.89, 21.71], [-1.56, 9.07, 31.28], [-3.36, 9.52, 29.11], [-2.85, 7.74, 27.97], [-1.56, 9.08, 26.68], [-3.36, 9.52, 25.36], [-2.85, 7.73, 24.07], [-1.54, 9.1, 22.76], [-3.37, 9.53, 21.66], [-2.33, 5.95, 31.28], [-4.13, 6.41, 29.11], [-3.62, 4.62, 27.97], [-2.33, 5.96, 26.68], [-4.12, 6.38, 25.37], [-3.65, 4.58, 24.04], [-2.33, 5.87, 22.79], [-4.06, 6.35, 21.6], [-8.51, 4.17, 31.28], [-0.27, 10.42, 29.11], [-9.79, 2.84, 27.97], [-8.51, 4.18, 26.68], [-0.27, 10.43, 25.37], [-9.78, 2.88, 24.06], [-8.46, 4.23, 22.73], [-0.25, 10.47, 21.65], [-9.28, 1.05, 31.28], [-1.05, 7.3, 29.11], [-0.53, 5.51, 27.97], [-9.28, 1.06, 26.68], [-1.04, 7.32, 25.37], [-0.55, 5.52, 24.12], [-9.3, 1.13, 22.79], [-1.09, 7.28, 21.71], [-0.02, 3.72, 31.28], [-1.82, 4.18, 29.11], [-1.3, 2.39, 27.97], [-0.02, 3.73, 26.68], [-1.83, 4.17, 25.38], [-1.32, 2.37, 24.11], [-0.02, 3.72, 22.86], [-1.8, 4.06, 21.73], [-5.42, 5.06, 31.28], [-7.22, 5.51, 29.11], [-6.7, 3.73, 27.97], [-5.42, 5.07, 26.68], [-7.2, 5.5, 25.37], [-6.69, 3.74, 23.98], [-5.39, 5.03, 22.71], [-7.12, 5.59, 21.51], [-6.19, 1.94, 31.28], [-7.99, 2.4, 29.11], [-7.48, 0.61, 27.97], [-6.19, 1.95, 26.68], [-7.99, 2.42, 25.37], [-7.49, 0.67, 24.06], [-6.24, 1.98, 22.71], [-8.08, 2.47, 21.52], [-6.96, -1.18, 31.28], [-8.76, -0.72, 29.11], [-8.25, -2.51, 27.97], [-6.96, -1.17, 26.68], [-8.76, -0.71, 25.38], [-8.22, -2.5, 24.12], [-7.03, -1.13, 22.79], [-8.87, -0.68, 21.76], [-7.74, -4.3, 31.28], [-9.54, -3.84, 29.11], [-9.02, 5.96, 27.97], [-7.74, -4.29, 26.68], [-9.53, -3.85, 25.38], [-8.97, 5.95, 24.06], [-7.65, -4.29, 22.8], [-9.46, -3.81, 21.76], [-3.11, 2.83, 31.28], [-4.91, 3.29, 29.11], [-4.39, 1.5, 27.97], [-3.1, 2.84, 26.68], [-4.92, 3.27, 25.37], [-4.43, 1.5, 24.03], [-3.16, 2.77, 22.77], [-4.91, 3.2, 21.48], [-3.88, -0.29, 31.28], [-5.68, 0.17, 29.11], [-5.16, -1.62, 27.97], [-3.88, -0.28, 26.68], [-5.69, 0.16, 25.37], [-5.16, -1.6, 24.07], [-3.94, -0.27, 22.75], [-5.79, 0.17, 21.61], [-0.79, 0.6, 31.28], [-2.59, 1.06, 29.11], [-2.07, -0.72, 27.97], [-0.79, 0.61, 26.68], [-2.62, 1.05, 25.37], [-2.07, -0.73, 24.07], [-0.75, 0.64, 22.79], [-2.58, 0.99, 21.68]], "relaxed_positions_A": [[-8.36, -2.9, 7.12], [-6.69, -1.93, 7.32], [-6.69, -1.93, 9.28], [-8.36, -2.9, 10.16], [-8.36, -0.97, 11.59], [-6.69, -1.93, 12.84], [-8.36, -2.9, 14.24], [-8.35, -0.96, 15.6], [-6.68, -1.95, 16.9], [-8.38, -2.93, 18.28], [-8.27, -1.05, 19.17], [-5.02, 8.69, 7.12], [-3.35, 9.65, 7.32], [-3.34, -1.93, 9.28], [-5.02, -2.9, 10.16], [-5.02, -0.97, 11.59], [-3.34, -1.93, 12.84], [-5.02, 8.69, 14.23], [-5.01, -0.96, 15.61], [-3.34, 9.65, 16.89], [-5.05, 8.66, 18.34], [-4.94, -1.04, 19.21], [-6.69, -0.0, 7.12], [-5.02, 0.96, 7.32], [-5.01, 0.97, 9.28], [-6.69, 0.0, 10.16], [-6.69, 1.93, 11.59], [-5.02, 0.97, 12.84], [-6.69, -0.0, 14.24], [-6.67, 1.94, 15.63], [-4.98, 0.95, 16.91], [-6.6, -0.02, 18.43], [-6.6, 1.9, 19.22], [-8.36, 2.89, 7.12], [-6.69, 3.86, 7.32], [-6.69, 3.86, 9.28], [-8.36, 2.9, 10.16], [-8.36, 4.83, 11.59], [-6.69, 3.86, 12.84], [-8.36, 2.89, 14.25], [-8.36, 4.81, 15.62], [-6.7, 3.86, 16.92], [-8.31, 2.84, 18.49], [-8.45, 4.77, 19.22], [-3.35, -0.0, 7.12], [-1.68, 0.96, 7.32], [-1.67, 0.97, 9.28], [-3.34, 0.0, 10.16], [-3.34, 1.93, 11.59], [-1.67, 0.97, 12.84], [-3.34, 0.0, 14.23], [-3.35, 1.95, 15.62], [-1.68, 0.96, 16.91], [-3.33, 0.05, 18.37], [-3.33, 2.03, 19.21], [-5.02, 2.89, 7.12], [-3.35, 3.86, 7.32], [-3.34, 3.86, 9.28], [-5.02, 2.9, 10.16], [-5.02, 4.83, 11.59], [-3.34, 3.86, 12.84], [-5.01, 2.9, 14.25], [-5.03, 4.83, 15.64], [-3.33, 3.89, 16.91], [-5.0, 2.96, 18.51], [-5.05, 4.89, 19.22], [-6.69, 5.79, 7.12], [-5.02, 6.76, 7.32], [-5.01, 6.76, 9.28], [-6.69, 5.79, 10.16], [-6.69, 7.72, 11.59], [-5.02, 6.76, 12.84], [-6.69, 5.79, 14.25], [-6.69, 7.71, 15.6], [-5.02, 6.79, 16.91], [-6.76, 5.75, 18.48], [-6.79, -3.93, 19.19], [-0.0, 11.58, 7.12], [-8.36, 6.76, 7.32], [-8.36, -4.83, 9.28], [-10.03, -5.79, 10.16], [-10.03, -3.86, 11.59], [-8.36, -4.83, 12.84], [-10.04, 5.79, 14.24], [-0.01, 1.92, 15.59], [-8.39, -4.83, 16.9], [-0.04, -0.03, 18.37], [-0.08, 1.95, 19.18], [-1.68, 2.89, 7.12], [-0.0, 3.86, 7.32], [-10.03, -1.93, 9.28], [-1.67, 2.9, 10.16], [-1.67, 4.83, 11.59], [0.0, 3.86, 12.84], [-1.67, 2.9, 14.24], [-1.69, 4.84, 15.6], [-10.03, -1.92, 16.91], [-1.69, 2.98, 18.36], [-1.62, 4.98, 19.19], [-3.35, 5.79, 7.12], [-1.68, 6.76, 7.32], [-1.67, 6.76, 9.28], [-3.34, 5.79, 10.16], [-3.34, 7.72, 11.59], [-1.67, 6.76, 12.84], [-3.35, 5.8, 14.24], [-3.35, 7.73, 15.6], [-1.67, 6.78, 16.9], [-3.38, 5.86, 18.44], [-3.33, 7.8, 19.21], [-0.0, 5.79, 7.12], [-8.36, 0.96, 7.32], [-8.36, 0.97, 9.28], [-10.03, 0.0, 10.16], [0.0, 7.72, 11.59], [-8.36, 0.97, 12.84], [-10.03, -0.0, 14.24], [-10.02, 1.93, 15.61], [-8.35, 0.94, 16.91], [-9.98, 0.0, 18.31], [-9.98, 1.9, 19.21], [-1.68, 8.69, 7.12], [-0.0, 9.65, 7.32], [-10.03, 3.86, 9.28], [-1.67, 8.69, 10.16], [-1.67, 10.62, 11.59], [0.0, 9.65, 12.84], [-1.67, 8.69, 14.23], [-1.67, 10.62, 15.6], [-0.03, 9.64, 16.9], [-1.65, 8.68, 18.33], [-1.73, -0.97, 19.21], [-4.65, 8.16, 31.31], [-6.45, -2.97, 29.14], [-5.93, 6.83, 27.99], [-4.65, 8.17, 26.71], [-6.43, -2.98, 25.41], [-5.9, 6.84, 24.06], [-4.62, 8.13, 22.76], [-6.38, -2.94, 21.71], [-1.56, 9.05, 31.31], [-3.36, 9.5, 29.14], [-2.85, 7.72, 27.99], [-1.56, 9.06, 26.71], [-3.36, 9.5, 25.4], [-2.85, 7.73, 24.08], [-1.52, 9.09, 22.76], [-3.36, 9.51, 21.69], [-2.33, 5.93, 31.31], [-4.13, 6.38, 29.14], [-3.62, 4.6, 27.99], [-2.33, 5.94, 26.71], [-4.12, 6.37, 25.4], [-3.62, 4.58, 24.06], [-2.33, 5.86, 22.79], [-4.04, 6.3, 21.6], [-8.51, 4.15, 31.31], [-0.27, 10.4, 29.14], [-9.79, 2.82, 27.99], [-8.51, 4.16, 26.71], [-0.27, 10.41, 25.4], [-9.8, 2.85, 24.07], [-8.46, 4.21, 22.78], [-0.24, 10.49, 21.66], [-9.28, 1.03, 31.31], [-1.05, 7.28, 29.14], [-0.53, 5.49, 27.99], [-9.28, 1.04, 26.71], [-1.04, 7.29, 25.41], [-0.56, 5.49, 24.11], [-9.3, 1.11, 22.8], [-1.07, 7.29, 21.71], [-0.02, 3.7, 31.31], [-1.82, 4.16, 29.14], [-1.3, 2.37, 27.99], [-0.02, 3.71, 26.71], [-1.83, 4.15, 25.41], [-1.3, 2.35, 24.1], [-0.02, 3.7, 22.85], [-1.81, 4.04, 21.71], [-5.42, 5.04, 31.31], [-7.22, 5.49, 29.14], [-6.7, 3.71, 27.99], [-5.42, 5.05, 26.71], [-7.2, 5.49, 25.39], [-6.7, 3.73, 24.02], [-5.39, 5.02, 22.77], [-7.11, 5.56, 21.56], [-6.19, 1.92, 31.31], [-7.99, 2.37, 29.14], [-7.48, 0.59, 27.99], [-6.19, 1.93, 26.71], [-7.99, 2.4, 25.4], [-7.5, 0.63, 24.07], [-6.24, 1.96, 22.77], [-8.06, 2.47, 21.56], [-6.96, -1.2, 31.31], [-8.76, -0.74, 29.14], [-8.25, -2.53, 27.99], [-6.96, -1.19, 26.71], [-8.76, -0.73, 25.42], [-8.23, -2.5, 24.11], [-7.01, -1.16, 22.81], [-8.84, -0.7, 21.77], [-7.74, -4.32, 31.31], [-9.54, -3.86, 29.14], [-9.02, 5.94, 27.99], [-7.73, -4.31, 26.71], [-9.53, -3.86, 25.42], [-8.99, 5.95, 24.08], [-7.65, -4.3, 22.81], [-9.48, -3.85, 21.78], [-3.11, 2.81, 31.31], [-4.9, 3.27, 29.14], [-4.39, 1.48, 27.99], [-3.1, 2.82, 26.71], [-4.92, 3.26, 25.39], [-4.41, 1.47, 24.05], [-3.15, 2.75, 22.8], [-4.93, 3.19, 21.53], [-3.88, -0.31, 31.31], [-5.68, 0.15, 29.14], [-5.16, -1.64, 27.99], [-3.88, -0.3, 26.71], [-5.69, 0.15, 25.4], [-5.16, -1.6, 24.08], [-3.95, -0.29, 22.77], [-5.83, 0.15, 21.62], [-0.79, 0.58, 31.31], [-2.59, 1.04, 29.14], [-2.07, -0.74, 27.99], [-0.79, 0.59, 26.71], [-2.61, 1.03, 25.4], [-2.06, -0.75, 24.09], [-0.77, 0.61, 22.8], [-2.63, 0.96, 21.68]], "largest_force_eV_per_A": 0.039}, "notes_on_the_results": {"warnings": ["Zr₃Al₃C₅ has few states at its Fermi level, which its faces, strain or doping can therefore move, and it's calculated without spin–orbit coupling."]}, "run_times": ["structure search with the learned potential PET-MAD and D3 (236 atoms): 401 s on 16 vCPUs (Intel Xeon).", "r²SCAN+rVV10 relaxation of a slab in our DFT code, 7 runs (104 to 236 atoms): 82 to 850 s each on 16 vCPUs (AMD EPYC, Intel Xeon).", "r²SCAN+rVV10 single point of a slab in our DFT code, 3 runs (236 atoms): 271 to 321 s each on 60 vCPUs (Intel Xeon).", "r²SCAN+rVV10 single point of a slab in our DFT code, 4 runs (104 to 132 atoms): 50 to 150 s each on 16 vCPUs (AMD EPYC)."]}